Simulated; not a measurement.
{"formula": "DyVO4", "space_group": "I4_1/amd", "property": "the elastic constants, and the bulk, shear and Young's moduli, in HSE06", "method": {"name": "small strains in HSE06, starting from the crystal as relaxed in HSE06", "program": "dft", "run_in": "HSE06", "as_run": ["The DFT code strained the relaxed crystal in HSE06. Its stresses are corrected for a coarse k-mesh by runs of r²SCAN."], "in_general": "The crystal is relaxed in HSE06, with D3 dispersion if its ground state is in HSE06+D3 or has layers, chains or molecules, and strained slightly along each independent direction, in its magnetic order. Each cell's atoms are relaxed on a coarse k-mesh, and r²SCAN's change of stress on a fine one corrects for that, except in magnetic, correlated or nearly gapless insulators. The moduli are Hill's means at 0 K. The DFT code relaxes the crystal and each strained cell's atoms, and gives the stresses. Our own scripts combine them and fit the constants.", "caveats": ["Our PAW files hold the 4f electrons of Dy in the core, as those of a trivalent ion, so its 4f moments and levels are left out unless a method treats that shell by name."]}, "notes": ["The DFT code strained the relaxed crystal in HSE06. Its stresses are corrected for a coarse k-mesh by runs of r²SCAN."], "caution": "Some of these results are doubtful; see the notes after them.", "structure": {"origin_choice": 2, "cell": {"a": 7.127, "c": 6.253}, "sites": [["Dy", "4a", 0, 0.75, 0.125], ["V", "4b", 0, 0.25, 0.375], ["O", "16h", 0, 0.0672, 0.2018]], "relaxed_in": "HSE06", "starting_structure": "a measured one from the Crystallography Open Database"}, "values": {"bulk_modulus_in_HSE06_in_GPa": 140, "shear_modulus_in_HSE06_in_GPa": 55, "Young's_modulus_in_HSE06_in_GPa": 145}, "notes_on_the_results": {"notes": ["Elastic constants in GPa (atoms relaxed under strains of about 1%, x along a and y in the plane of a and b): C₁₁ = 252, C₁₂ = 47.3, C₁₃ = 89.3, C₃₃ = 332, C₄₄ = 50.4, C₆₆ = 19.2.", "A polycrystal, by Hill's mean: bulk modulus 140 GPa, shear modulus 54.7 GPa, Young's modulus 145 GPa, Poisson's ratio 0.33. The crystal is so anisotropic that the mean is only a rough guide, since Reuss's and Voigt's bounds put the shear modulus between 44.7 and 64.7 GPa.", "Held at the hybrid's lattice and not its own, and with its atoms relaxed, r²SCAN gives a bulk modulus of 145 GPa and a shear modulus of 54.7 GPa."]}, "run_times": {"this_calculation": ["r²SCAN relaxation in a fixed cell for the elastic constants, 2 runs (12 atoms, 5×5×5 k-mesh, 4 steps): 26 to 35 s each on 4 vCPUs (Intel Xeon).", "r²SCAN relaxation in a fixed cell for the elastic constants, 3 runs (12 atoms, 5×5×5 k-mesh): from 14 s (7 steps) to 62 s (6 steps) on 16 vCPUs, summing to 2.0 min.", "HSE06 relaxation in a fixed cell for the elastic constants, 4 runs (12 atoms, 3×3×3 k-mesh): from 29 s (3 steps) to 90 s (5 steps) on 16 vCPUs, summing to 3.8 min.", "r²SCAN single point for the elastic constants, 8 runs (12 atoms): from 3 s (3×3×3 k-mesh) to 13 s (5×5×5 k-mesh) on 4 vCPUs, summing to 51 s.", "Together these used 99 vCPU-minutes."]}}